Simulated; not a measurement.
{"formula": "Na2MnInCl6", "space_group": "R3", "property": "band gap", "method": {"name": "HSE06, without phonons or spin–orbit coupling", "program": "dft", "known_error": "We have no test on such magnets, and in our tests on 44 magnetic insulators of 3d metals HSE06 missed the measured gap by 0.7 eV on average."}, "notes": ["The least direct gap is taken within one spin.", "HSE06 can hold up moments and open a false gap in a compound that is really a metal, as many with one d electron or a mixed valence are.", "HSE06 with spin–orbit coupling isn't set up here for magnets.", "Spin–orbit coupling, which is left out, may change this gap.", "Coordinates of k are in the reciprocal axes of the conventional cell.", "The remaining notes are on the crystal's structure and ground state.", "r²SCAN+U+rVV10 can choose the wrong magnetic order, or give one to a crystal that really has none."], "caution": "The crystal's structure or ground state is in some doubt; see the notes after the results.", "values": {"band_gap_eV": 0.39, "gap_type": "between opposite spins", "valence_top_at": "zone-boundary point k = (0, 0, 1.5)", "conduction_bottom_at": "Γ", "least_direct_gap_eV": 2.59, "least_direct_gap_at": "Γ", "band_gap_with_spin_orbit_eV": null, "sizes_of_the_largest_moments_within_atomic_spheres_μB": {"Mn": 4.44, "In": 0.31}}, "structure": {"cell": {"a": 6.792, "c": 18.204}, "sites": [["Na", "3a", 0, 0, 0], ["Na", "3a", 0, 0, 0.4942], ["Mn", "3a", 0, 0, 0.6948], ["In", "3a", 0, 0, 0.1985], ["Cl", "9b", 0.0033, 0.3687, 0.4325], ["Cl", "9b", 0.0461, 0.682, 0.2719]], "relaxed_in": "r²SCAN+U+rVV10 (U = 1.7 eV on Mn)", "starting_structure": "a calculated one from the Alexandria database"}, "ground_state": {"method": "r²SCAN+U+rVV10", "program": "dft", "energy_above_hull_meV_per_atom": 86, "band_gap_eV": 0.0, "magnetic_order": "ferromagnetic"}, "notes_on_the_results": {"notes": ["The valence top is in the minority spin, and the conduction bottom in the other.", "The remaining notes are on the crystal's structure and ground state.", "The Mn ions lie on a symmetry axis and, by a rough count from the net moment, may have their d level partly filled, and no run started from a Jahn–Teller distortion that alternates from ion to ion. So r²SCAN+U+rVV10 could have missed a gap that needs such a distortion, or an order of the orbitals or charges.", "The crystal comes out as a metal with its U, which suits insulators: a U favours moments, and an order of charges or orbitals that would open a gap can be missed."]}, "run_times": {"this_property": ["HSE06 single point, 2 runs (10 atoms, 4×4×4 k-mesh, spin-polarised): 37 to 46 s each on 16 vCPUs (Intel Xeon).", "PBEsol+U single point, 2 runs (10 atoms, 16 k-points, spin-polarised): 7 to 9 s each on 4 vCPUs (Intel Xeon).", "PBEsol+U search for the lowest filling of the orbitals (10 atoms, 16 k-points, spin-polarised, light settings): 7 s on 4 vCPUs (Intel Xeon).", "HSE06 single point with band energies (10 atoms, 4×4×4 k-mesh, bands at 3 k-points, spin-polarised): 85 s on 16 vCPUs (Intel Xeon).", "Together these used 46 vCPU-minutes."]}}